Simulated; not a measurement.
{"formula": "Nb3Au2", "space_group": "I4/mmm", "property": "surface energy and work function", "of": {"face": "(1 0 1)", "terminations": ["Au, with Nb at 0.66 Å and Au at 1.33 Å beneath it as cut", "Nb, with Nb at 0.66 Å beneath it as cut"]}, "method": {"name": "r²SCAN on a slab", "program": "dft", "known_error": "In our r²SCAN tests, work functions were 0.2 eV too low on average and up to 0.7 (37 faces of 16 crystals), and five elements' mean surface energies within 21% of measurement; compounds' are untested."}, "notes": ["The surface stress is rough: in our test on one face of a metal, it went from 0.8 to 1.9 N/m with the mesh and the thickness.", "The cut breaks 26.3 Nb–Nb (2.85 to 3.40 Å), 18.8 Nb–Au (2.84 to 3.06 Å) and 7.5 Au–Au (2.86 Å) bonds per nm², for the two new faces together.", "The slab's two sides differ, so its energy and stress are their means, and any pair of numbers is in the order of the terminations.", "The slab is bare and stoichiometric. A learned potential (PET-OMat) chose its cut and starting positions, from which r²SCAN relaxed it, with its middle held. A reconstruction may have been missed, and no other thickness was tried.", "The values leave out spin–orbit coupling."], "values": {"mean_surface_energy_J_per_m2": 2.15, "work_function_eV": [4.02, 3.76], "mean_tensile_surface_stress_averaged_over_directions_N_per_m": 1.5, "outer_atoms_move_out_from_slab_middle_A": [{"Au": -0.07}, {"Nb": -0.22}]}, "structure": {"cell": {"a": 3.403, "c": 15.275}, "sites": [["Nb", "2a", 0, 0, 0], ["Nb", "4e", 0, 0, 0.3999], ["Au", "4e", 0, 0, 0.1995]], "relaxed_in": "r²SCAN", "starting_structure": "a measured one from the Crystallography Open Database", "slab": {"atoms": 25, "thickness_A": 16.6, "surface_cell": {"a": 3.4, "b": 8.01, "gamma": 102.3}}}, "ground_state": {"method": "r²SCAN", "program": "dft", "energy_above_hull_meV_per_atom": 0, "magnetic_order": "none"}, "notes_on_the_results": {"notes": ["Another cut of this face gives 2.18 J/m², as the mean of its two sides.", "Another cut of this face gives 2.2 J/m²."]}, "run_times": {"this_property": ["The learned potential PET-OMat, first guess at the structure, which DFT may not use (5 atoms): 10 s on 4 vCPUs (AMD EPYC).", "The learned potential PET-OMat, screening and relaxations of candidate slabs, 3 runs (at most 112 atoms): from 32 s (1 face) to 90 s (14 faces) on 16 vCPUs (AMD EPYC), summing to 2.8 min.", "r²SCAN relaxation in a fixed cell, 6 runs (cell with vacuum): from 16 s (10 atoms, 121 k-points, 3 steps) to 11 min (30 atoms, 44 k-points, 5 steps) on 16 vCPUs, summing to 43 min.", "r²SCAN single point, 4 runs: from 35 s (10 atoms, 256 k-points, cell with vacuum) to 1.8 min (5 atoms, 2,208 k-points) on 4 vCPUs (Intel Xeon), summing to 5.1 min.", "r²SCAN single point, 7 runs: from 25 s (10 atoms, 1,280 k-points) to 8.3 min (60 atoms, 48 k-points, cell with vacuum) on 16 vCPUs, summing to 24 min.", "Together these used 19 vCPU-hours.", "These runs were for 6 cuts of its faces together."]}}